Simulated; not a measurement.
{"property": "binding of a point defect to a dislocation", "host": "AlN", "host_structure": "wurtzite", "dislocation": "threading screw (c-type) dislocation", "burgers_vector": "[0001], 4.98 Å long", "line": "[0001]", "form": "a bonding from a further search", "defect": "interstitial Ni", "series": ["Interstitials at the threading screw (c-type) dislocation in AlN, by defect", "Interstitial Ni at the dislocations of AlN, by dislocation"], "definition": "The defect's energy in the perfect crystal less that at its best place found at the core, each over the same cell without it, so that a positive value means attraction. The defect is defined by the atoms added and removed, and may take any shape. The main value has the Fermi level at the middle of each method's own gap, and on each side the charge that HSE06 makes stable there, among those found. The cores' own bands keep their filling.", "cell": "A periodic cell of 672 atoms, 10.0 Å long along the line, has two straight dislocations of opposite sign. Each lies 19 Å from the nearest other, and the cell was strained to cancel its mean stress, except along the line. One dislocation takes the defect.", "method": "Plane-wave PAW DFT in our DFT code, at 0 K, with no vibrations or spin–orbit coupling. Every run has a cutoff of 330 eV (the middle of its fade, and below the program's default for many elements) and Gaussian smearing of 0.01 eV. r²SCAN relaxed the structures, at its own lattice. The values in HSE06 and a dielectric-dependent r²SCAN hybrid (23.6% exact exchange, which is 1/ε∞ in r²SCAN) are single points on those. Each supercell's energy follows our DFT code's search for lower electronic states, magnetic ones included. The reference is a perfect supercell of 672 atoms with the same length along the line. Forces are under 0.02 eV/Å, at the k-point (¼, ¼, ¼). Charged cells have Kumagai and Oba's correction, with r²SCAN's static permittivity (a mean of 8.2), and the two cells are aligned by the potential at the atoms farthest from the cores. A charge counts only where our own test finds its carriers bound to the defect, and not spread through the cell or along a core. A carrier that only a hybrid's own relaxation would trap is missed.", "search": "At the core the learned potential PET-OMat made 96 relaxations, from unlike hollows and other places and from random leaps. At each charge of the main search another learned potential relaxed 76 starts. In 144 more in all, the interstitial had changed places with a near atom. DFT relaxed 14 structures: the lowest of those, and at other charges its own lowest. The perfect crystal was searched likewise, with 19 in DFT.", "known_errors": "This kind of calculation missed its small check against measurements. In Si, r²SCAN binds neutral O 44% and neutral B 90% more strongly than measured, and neutral Au 53% more weakly, though measurements average over sites. A weaker check of sites, mostly against images of nitride alloys, passed with 9 of 10: in eight cases in GaN, AlN and diamond (four from one experiment) r²SCAN puts the solute on the observed side of the core, as its size alone would, and in GaN it picks the dislocation that gathers more Al, but not the one that gathers more Mg. Binding energies in other hosts, and the charge levels, are unchecked. In 15 repeats, a cell with 1.8 times the atoms changed r²SCAN's binding by 0.025 eV (3%) on average, and by up to 0.08 eV (20%) for a charged dopant in GaAs. In 5, a longer line changed it by 0.016 eV (1%) on average. In 29 random cases, two searches from different seeds, one twice as wide and neither with exchanges of atoms, gave main values within 0.05 eV in 25. For a vacancy and an interstitial in SiC they differed by 0.6 and 0.7 eV (19 and 66%). In 6 cases the energy at some charge differed by over 0.1 eV, so the other charges and the levels are less sure. On 67 bindings in 14 semiconductors, r²SCAN in VASP differed by 0.024 eV (2%) on average, and at most by 0.18 eV (43%), for Cu in InP. That leaves out five in which VASP ended in another spin state, and those in which it gave no value. In 58 tests of r²SCAN, PBEsol and RPBE on small cells, these settings gave forces within 0.5% of those at 600 eV with the default cores.", "charge": {"at_the_core": 0, "in_the_perfect_crystal": 1}, "binding_energy_eV": {"r²SCAN": 6.33, "HSE06": 5.51, "dielectric-dependent r²SCAN hybrid": 5.53}, "agreement": "All find attraction. They span 0.82 eV, or 14% of their mean size.", "by_charge": {"+2": {"r²SCAN at the core": "changes the other dislocation's bonds, probably by passing carriers to it", "r²SCAN in the perfect crystal": "6 N + 6 Al at 2.05–2.55 Å, 2.0 μB"}, "+1": {"r²SCAN at the core": "3 N at 1.86–1.94 Å, 1.0 μB", "r²SCAN in the perfect crystal": "4 N + 6 Al at 1.97–2.39 Å, 1.0 μB", "binding_eV": {"r²SCAN": 5.63, "HSE06": 5.08}}, "0": {"r²SCAN at the core": "3 N + 2 Al at 1.92–2.39 Å, 0.0 μB", "r²SCAN in the perfect crystal": "3 N + 6 Al at 1.94–2.40 Å, 0.0 μB", "binding_eV": {"r²SCAN": 6.01, "HSE06": 5.73}}, "−1": {"r²SCAN at the core": "3 N + 2 Al at 2.01–2.35 Å, 1.0 μB", "r²SCAN in the perfect crystal": "3 N + 6 Al at 1.96–2.31 Å, 1.0 μB", "binding_eV": {"r²SCAN": 7.63}}, "−2": {"r²SCAN at the core": "2 N + 3 Al at 2.04–2.47 Å, 0.0 μB", "r²SCAN in the perfect crystal": "3 N + 6 Al at 2.00–2.39 Å, 0.0 μB", "binding_eV": {"r²SCAN": 9.4, "HSE06": 9.31}}}, "charge_levels": {"about": "Transitions between the charges that count, in eV above the perfect crystal's valence edge, so with no shallow, hydrogen-like ones. HSE06 has only the charges that r²SCAN makes stable, or nearly so, in or near its gap, at the core or in the crystal. The core's are given only within the window in which the clean core stays neutral, as judged by the clean array's bands and by opening or forming a bond to trap two carriers, with like trials of one. Here it's narrowed by a deeper trap, which separate runs found by relaxing a guest's charged form without the guest.", "r²SCAN": {"crystal's_gap": 4.91, "in_the_perfect_crystal": {"+2/+1": 1.43, "+1/0": 2.13, "0/−2": 4.86}, "window": [1.14, 3.24], "at_the_core": {"+1/0": 1.75, "0/−2": 3.16}, "binding_eV_with_the_Fermi_level_at_the_window's_ends": [5.34, 6.17]}, "HSE06": {"crystal's_gap": 5.59, "in_the_perfect_crystal": {"+2/+1": 1.9, "+1/0": 3.02, "0/−2": 5.52}, "window": [1.78, 3.77], "at_the_core": {"+1/0": 2.37, "0/−2": 3.73}, "binding_eV_with_the_Fermi_level_at_the_window's_ends": [4.96, 5.8]}}, "by_place": {"about": "r²SCAN's binding at each unlike place that it relaxed, with the charge 0 there and in the perfect crystal.", "columns": ["x from the core's middle (Å)", "y", "the clean site's volume (% over the crystal's)", "nearest atoms", "binding (eV)"], "rows": [[-0.3, -0.4, 9.7, "3 N + 2 Al at 1.92–2.39 Å", 6.01], [0.0, -1.4, 10.3, "2 N + 1 Al at 1.82–2.27 Å", 4.96]]}, "structures_in_r²SCAN": {"about": "Of the main states. Atoms are given in Å from the guest, with z along the line, and at the core y normal to {1-100}. The crystal's nearest neighbours are 1.89 Å apart. An interstitial's clean site is the six nearest atoms of the clean cell. A Löwdin charge depends on its basis, and suits only a comparison of the two places.", "clean_core": {"period_ang": 9.96, "in_9.96_ang_of_line": {"rings_of_3_4_5_or_7_atoms": {"4": 4}, "atoms_without_their_four_usual_neighbours": {"Al bonded to 3 N": 4, "N bonded to 3 Al": 4}}, "shortest_and_longest_bonds_ang": {"Al–N": [1.75, 2.12]}, "least_and_greatest_bond_angle_deg": [82, 162]}, "at_the_core": {"ang_from_the_core's_middle": 0.5, "clean_site's_Voronoi_volume_percent_over_the_crystal's": 9.7, "electron's_potential_energy_at_the_clean_site_over_the_far_atoms'_eV": -0.11, "nearest_atoms": "3 N + 2 Al at 1.92–2.39 Å", "host_atoms_that_moved_over_0.3_bonds": 1, "Lowdin_charge_e": 0.79, "moment_added_to_the_cell_muB": 0.0, "atoms": ["Ni 0.00 0.00 0.00", "N 0.25 1.79 -0.65", "N -1.18 -1.46 0.46", "N -0.19 -0.29 -2.04", "Al 1.87 -1.35 0.32", "Al 0.36 1.81 1.51", "Al -1.47 -1.42 -1.44", "Al -1.43 2.46 -0.11", "Al 0.16 1.42 -2.50", "Al -2.72 -0.49 0.83", "Al 0.76 -0.22 2.88", "N -2.85 1.29 -0.25", "Al 1.99 2.39 -0.84", "N -1.41 2.40 1.72", "N 2.05 -1.36 2.20", "N 2.07 2.47 1.00"]}, "in_the_perfect_crystal": {"nearest_atoms": "4 N + 6 Al at 1.97–2.39 Å", "host_atoms_that_moved_over_0.3_bonds": 0, "Lowdin_charge_e": 0.86, "moment_added_to_the_cell_muB": 1.0, "guest's_Hirshfeld_moment_muB": 0.79, "charge_correction_eV": 0.06, "atoms": ["Ni 0.00 0.00 0.00", "N -1.64 0.83 0.72", "N 1.64 0.83 0.72", "N 0.00 -1.86 0.71", "Al 0.00 1.80 1.40", "Al -1.69 0.83 -1.28", "Al 1.69 0.83 -1.28", "Al 0.00 -1.95 -1.28", "Al -1.65 -1.02 1.37", "Al 1.65 -1.02 1.37", "N 0.00 1.66 -1.72", "N -1.58 -1.00 -1.80", "N 1.58 -1.00 -1.80"]}}, "run_times": ["r²SCAN relaxation of the host alone in the dipole's cell, with a search for lower electronic states, in our DFT code (672 atoms): 553 s on 16 vCPUs (AMD EPYC).", "a search of a defect's sites and shapes, with the learned potential PET-OMat, 2 runs (672 atoms): 284 to 344 s each on 16 vCPUs (Intel Xeon).", "r²SCAN relaxation of the defect in the dipole's cell, with a search for lower electronic states, in our DFT code, 14 runs (673 atoms): 38 to 87 s each on one H100.", "relaxations with a learned potential, and not DFT, 18 runs (673 atoms): 9 to 45 s each on one shared H100.", "r²SCAN relaxation of the host after the guest has left, in the dipole's cell, with a search for lower electronic states, in our DFT code, 6 runs (672 atoms): 24 to 32 s each on one H100.", "HSE06 single point of the defect in the dipole's cell, with a search for lower electronic states, in our DFT code, 3 runs (673 atoms): 66 to 216 s each on one H100.", "HSE06 single point of the host alone in the dipole's cell, with a search for lower electronic states, in our DFT code (672 atoms): 37 s on one H200.", "r²SCAN relaxation of carriers that the clean core traps, in the dipole's cell, with a search for lower electronic states, in our DFT code, 11 runs (672 atoms): 645 to 8,561 s each on 16 vCPUs (AMD EPYC, Intel Xeon).", "r²SCAN relaxation of the host after the guest has left, in the dipole's cell, with a search for lower electronic states, in our DFT code, 3 runs (672 atoms): 529 to 1,340 s each on 16 vCPUs (AMD EPYC, Intel Xeon).", "HSE06 single point of carriers that the clean core traps, in the dipole's cell, with a search for lower electronic states, in our DFT code, 4 runs (672 atoms): 1,423 to 1,816 s each on 32 vCPUs (AMD EPYC 9755, Intel Xeon).", "dielectric-dependent r²SCAN hybrid single point of the defect in the dipole's cell, with a search for lower electronic states, in our DFT code (673 atoms): 173 s on one H100.", "dielectric-dependent r²SCAN hybrid single point of the host alone in the dipole's cell, with a search for lower electronic states, in our DFT code (672 atoms): 53 s on one H200.", "r²SCAN relaxation of the host alone in the perfect supercell, with a search for lower electronic states, in our DFT code (672 atoms): 371 s on 16 vCPUs (AMD EPYC).", "r²SCAN relaxation of the defect in the perfect supercell, with a search for lower electronic states, in our DFT code, 19 runs (673 atoms): 29 to 68 s each on one H100.", "HSE06 single point of the defect in the perfect supercell, with a search for lower electronic states, in our DFT code, 5 runs (673 atoms): 49 to 59 s each on one H100.", "HSE06 single point of the host alone in the perfect supercell, with a search for lower electronic states, in our DFT code (672 atoms): 45 s on one H200.", "dielectric-dependent r²SCAN hybrid single point of the defect in the perfect supercell, with a search for lower electronic states, in our DFT code (673 atoms): 75 s on one H100.", "dielectric-dependent r²SCAN hybrid single point of the host alone in the perfect supercell, with a search for lower electronic states, in our DFT code (672 atoms): 54 s on one H200."]}